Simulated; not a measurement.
{"formula": "Cu2CrS4", "space_group": "P-42m", "property": "electronic permittivity and Born charges", "method": {"name": "HSE06 perturbation theory, with the ions held, on the structure from r²SCAN+rVV10", "program": "dft", "known_error": "In our tests of HSE06 on 19 crystals without moments, the electronic permittivity was typically 2% from the measured one, and at worst 35% too low."}, "notes": ["The indices and the reflectance, at normal incidence, hold well below the gap and above the vibrations, and the polarisability is by Clausius and Mossotti's relation. A single permittivity is a mean over directions, and the single index and the reflectance follow from the mean electronic permittivity. The principal indices are listed lowest first, and the birefringence is their spread.", "Tensors have x along a and y in the plane of a and b, and a Born tensor is that of the atom at its site's listed position, with a row for each direction of the field.", "The structure's stability wasn't tested in HSE06.", "The remaining notes are on the crystal's structure and ground state.", "r²SCAN+rVV10 puts Cu's and Ag's filled d levels too high, so such a compound's gap is typically 0.6 to 1.1 eV too narrow, and can close."], "caution": "Some of these results are doubtful; see the notes after them.", "structure": {"cell": {"a": 5.207, "c": 5.124}, "sites": [["Cu", "2e", 0.5, 0, 0], ["Cr", "1a", 0, 0, 0], ["S", "4n", 0.2301, 0.2301, 0.2503]], "relaxed_in": "r²SCAN+rVV10", "starting_structure": "a calculated one, made by putting other elements into a structure from the Materials Project or the Crystallography Open Database and relaxing it with the learned potential PET-OMat"}, "values": {"electronic_permittivity": 6.65, "refractive_index": 2.58, "principal_refractive_indices": [2.273, 2.718, 2.718], "birefringence": 0.445, "reflectance_below_the_gap": 0.194, "electronic_polarisability_Å3_per_formula_unit": 21.7, "electronic_permittivity_tensor": [[7.38, 0, 0], [0, 7.38, 0], [0, 0, 5.17]], "born_charges_e": [{"site": "Cu", "mean": -0.09, "tensor": [[-0.64, 0, 0], [0, 0.21, 0], [0, 0, 0.17]]}, {"site": "Cr", "mean": 1.83, "tensor": [[2.12, 0, 0], [0, 2.12, 0], [0, 0, 1.24]]}, {"site": "S", "mean": -0.41, "tensor": [[-0.42, -0.75, -1.06], [-0.75, -0.42, -1.06], [-0.66, -0.66, -0.39]]}]}, "ground_state": {"method": "r²SCAN+rVV10", "program": "dft", "energy_above_hull_meV_per_atom": 153, "magnetic_order": "none"}, "notes_on_the_results": {"notes": ["Where the gap without exact exchange is narrow or closed, as it is here, HSE06's electronic permittivity can be far off.", "The remaining notes are on the crystal's structure and ground state.", "Another structure of this formula, one built by analogy with a form of Cu₂WS₄, in space group I-42m, lies 7 meV per atom below the crystal."]}, "run_times": {"this_property": ["HSE06 single point (7 atoms, 54 k-points): 13 s on 16 vCPUs (Intel Xeon).", "HSE06 DFPT permittivity and Born charges with their ground state (7 atoms, 54 k-points, further k-points of its own for the field's response): 76 s on 16 vCPUs (Intel Xeon).", "Together these used 24 vCPU-minutes."]}}